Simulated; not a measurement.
{"molecule": "RhCl(CO)3", "what": "How tricarbonylchlororhodium ionises, takes up an electron and breaks into ions, in the gas", "formula": "C3ClO3Rh", "ligands": {"CO": "carbonyl"}, "about": "Each species is calculated as one molecule in vacuum, in its lowest form found. Molecules are chosen to fill series, and some have never been made.", "series": ["The ions of MCl(CO)3, in the gas", "The ions of Rh(CO)3X, in the gas", "The ions of RhCl(CO)ₙ, in the gas", "Ions by the loss of Cl from MCl(CO)3, in the gas", "Ions by the loss of X from Rh(CO)3X, in the gas", "Ions by the loss of Cl from RhCl(CO)ₙ, in the gas", "Ions by the loss of CO from MCl(CO)3, in the gas", "Ions by the loss of CO from Rh(CO)3X, in the gas", "Ions by the loss of CO from RhCl(CO)ₙ, in the gas"], "method": {"program": "PySCF 2.15.1, with density fitting. Our own code converges most of its orbitals, by direct minimisation, moves the atoms, and does some of its sums in a faster order.", "structures": "Relaxed in ωB97X-D3(BJ) and def2-TZVP (def2-SVP on C and H past 12 atoms), with core potentials beyond Kr, and with diffuse s and p functions for an anion. Differences of its forces gave the harmonic vibrations. Hirshfeld's charges and spins rest on spherical, spin-restricted Hartree–Fock atoms in their ground configurations, with fractional fillings.", "search": "A neutral's shapes, conformers and spins were searched with the learned potential OrbMol-v2, and then with DFT. Each ion was relaxed in its likely spins, first in def2-SVP, from the neutral's structure, from forms that the potential proposed and, with up to 8 atoms, from stretched and bent ones. It's the lowest form that any start reached, even if its bonds changed. Other isomers weren't searched for, and may lie lower.", "energies": "Differences of single points on those structures, with all electrons and scalar relativity (X2C), in x2c-TZVPPall with diffuse s, p and d functions (on H, x2c-TZVPall with a diffuse s). Each electronic state is the lowest found in ωB97X-D3(BJ), and the other methods start from it. Open shells are unrestricted, and so is a singlet where that was found to lower it. The main method is ωB97M-V, whose VV10 term is added after convergence, and B2GP-PLYP is a double hybrid. Each species has the spin that is lowest in ωB97M-V, unless all three other functionals put another lower. PBE0, and r²SCAN more so, tend to spread a hole or an extra electron too widely, which makes such ions too stable. An anion counts only if it holds its electron, in ωB97M-V and at its own structure, since the energy of one that doesn't depends on the basis.", "CCSD(T)": "On BHandHLYP's determinant of the same state, in x2c-QZVPPall with diffuse s to f functions (on H, x2c-TZVPPall with diffuse s and p). The empty orbitals are cut to the natural ones with fillings over about 10⁻⁴, and MP2 adds the rest. The valence is correlated, with the outer core of groups 1 to 12 and the filled d shell of groups 13 and 14. It isn't extrapolated to a complete basis.", "shared_terms": "Every method's value includes the same spin–orbit shift, from two-component X2C with Boettger's screening, in a split-valence basis, with 30% exact and 70% non-collinear Slater exchange, whose spin part is scaled where a transition metal's spin would otherwise change. In tests that scaling itself lowered a state by up to 0.14 eV (2% of an ionisation energy), and which states had it isn't recorded. The shift can also miss much of a degenerate level's lowering, which matters most in small radicals of heavy metals. Adiabatic values and thresholds are for 0 K, with the same unscaled zero-point energies. Vertical ones have none. An affinity is positive where the anion lies below the neutral.", "neutrals_whose_search_was_refined_in_PBE0-D3(BJ)_in_dft": ["Rh(CO)3", "RhCl(CO)2", "CO"]}, "checks_against_measurements": ["On 24 measured vertical ionisation energies of transition metals' compounds (d⁰ and d¹⁰ halides and oxides, metallocenes and two carbonyls), ωB97M-V is off by a mean of 0.22 eV (2.3%), which passes the limit of 5% that was set beforehand, as do its trends. It had no case like this one, so this counts as unchecked.", "On 23 measured adiabatic ionisation energies of transition metals' compounds (small oxides, carbonyls, Cp compounds and three monofluorides), ωB97M-V is off by a mean of 0.22 eV (2.9%), which passes the limit of 5% that was set beforehand, as do its trends. It had no case like this one, so this counts as unchecked.", "On 36 measured adiabatic electron affinities of transition metals' compounds (mostly oxides and carbonyls, with only two halides), ωB97M-V is off by a mean of 0.20 eV (9.8%), which passes the limit of 12% that was set beforehand, as do its trends. It had no case like this one, so this counts as unchecked.", "On 14 measured vertical detachment energies (two thirds of them of metal halides' closed-shell anions), ωB97M-V is off by a mean of 0.13 eV (2.7%), but that is too few to judge. It gave no value for 1 more. Its mean signed error is -2.0%, and its largest is 0.22 eV. Its differences between related molecules are 17% off, and 5 of the 5 that are clearly not zero have the right sign. The other methods' mean errors are PBE0-D3(BJ) 11.1% on 14, r²SCAN-D4 15.0% on 14, B2GP-PLYP-D3(BJ) 5.4% on 14, CCSD(T) 1.2% on 14.", "On 16 measured thresholds of dissociative ionisation (of halomethanes, three hydrides and three carbonyls), ωB97M-V is off by a mean of 0.25 eV (2.1%), which passes the limit of 3% that was set beforehand, as do its trends. It had no case like this one, so this counts as unchecked.", "Vertical affinities and the other thresholds have no check of their own."], "check_of_the_search": "120 of these molecules, of up to 25 atoms, were drawn at random and calculated again from other starts, with twice the search. Of 63 main-group ones, 59 kept their ionisation energies and adiabatic affinity within 0.05 eV (about 0.5% of an ionisation energy), and in 1 a value changed by over 0.2 eV or only one search found the ion. Of 57 with a transition metal, 54 kept their ionisation energies and adiabatic affinity within 0.05 eV (about 0.5% of an ionisation energy), and in none a value changed by over 0.2 eV or only one search found the ion.", "check_in_a_second_code": "Psi4 1.11 repeated ωB97M-V's single points for 56 small molecules drawn at random, from its own first guess and with no search for the electronic state. Of 99 adiabatic ionisation energies and affinities, 88 agree within 0.02 eV (about 0.2% of an ionisation energy, or 1% of an affinity), and 9 differ by over 0.1 eV. In 8 of those Psi4's total energies are the higher, as they would be if it stopped in a higher state. The median difference is 0.3 meV. ", "ionisation": {"vertical_ionisation_energy": {"eV": {"ωB97M-V": 9.21, "PBE0-D3(BJ)": 9.24, "r²SCAN-D4": 9.29, "B2GP-PLYP-D3(BJ)": 9.46, "CCSD(T)": 9.33}, "agreement": "They agree on its sign, and span 0.25 eV (3% of ωB97M-V's).", "of_which_eV": {"spin–orbit": -0.03}}, "adiabatic_ionisation_energy": {"eV": {"ωB97M-V": 8.93, "PBE0-D3(BJ)": 9.08, "r²SCAN-D4": 9.23, "B2GP-PLYP-D3(BJ)": 9.33, "CCSD(T)": 9.16}, "agreement": "They agree on its sign, and span 0.40 eV (4% of ωB97M-V's).", "of_which_eV": {"zero-point": -0.01, "spin–orbit": -0.04}}, "the_ion's_relaxation_from_the_neutral's_structure_in_ωB97M-V_eV": -0.26, "the_orbital_that_is_emptied_in_ωB97M-V": {"percent_on": {"Rh 4d": 82, "Rh 5s": 12}, "rms_radius_Å": 1.2, "without_that_electron_it_is_a": "doublet"}}, "attachment": {"vertical_electron_affinity": {"eV": {"ωB97M-V": 1.01, "PBE0-D3(BJ)": 1.23, "r²SCAN-D4": 1.33, "B2GP-PLYP-D3(BJ)": 1.05, "CCSD(T)": 0.98}, "agreement": "They agree on its sign, and span 0.35 eV (35% of ωB97M-V's).", "of_which_eV": {"spin–orbit": 0.0}}, "adiabatic_electron_affinity": {"eV": {"ωB97M-V": 1.45, "PBE0-D3(BJ)": 1.64, "r²SCAN-D4": 1.85, "B2GP-PLYP-D3(BJ)": 1.72, "CCSD(T)": 1.51}, "agreement": "They agree on its sign, and span 0.40 eV (28% of ωB97M-V's).", "of_which_eV": {"zero-point": 0.06, "spin–orbit": 0.0}}, "anion's_vertical_detachment_energy": {"eV": {"ωB97M-V": 2.42, "PBE0-D3(BJ)": 2.55, "r²SCAN-D4": 2.62, "B2GP-PLYP-D3(BJ)": 2.63, "CCSD(T)": 2.43}, "agreement": "They agree on its sign, and span 0.21 eV (9% of ωB97M-V's).", "of_which_eV": {"spin–orbit": 0.0}}, "the_ion's_relaxation_from_the_neutral's_structure_in_ωB97M-V_eV": -0.37, "the_extra_electron's_orbital_in_the_relaxed_anion_in_ωB97M-V": {"percent_on": {"C 2p": 30, "Rh 4d": 29, "O 2p": 13, "C 2s": 12, "Cl 3p": 9, "beyond the free atoms' filled and partly filled shells": 7}, "rms_radius_Å": 2.1, "without_that_electron_it_is_a": "singlet"}}, "breaking": {"a_threshold_is": "The least energy that an electron has to bring, for two parts at rest in their lowest forms. An ion can appear later than that, since no barrier or rate of breaking is calculated, and attachment happens only at the molecule's resonances, which aren't calculated either. A negative threshold means that the step gives out energy. To break a bond into neutrals or an ion pair, an electron usually has to excite the molecule first, which can take several eV more than the energy given. Only the breaks that are listed were calculated, and another, such as one within a ligand or the loss of H2 or HX, may need less.", "breaks": [{"parts": [{"species": "Rh(CO)3", "name": "tricarbonylrhodium", "spins": {"Rh(CO)3": "doublet", "Rh(CO)3⁺": "singlet", "Rh(CO)3⁻": "singlet"}, "in_ωB97M-V_eV": {"adiabatic ionisation energy": 7.27, "adiabatic electron affinity": 2.15}}, {"species": "Cl", "name": "chlorine atom", "spins": {"Cl": "doublet", "Cl⁺": "triplet", "Cl⁻": "singlet"}, "in_ωB97M-V_eV": {"adiabatic ionisation energy": 12.99, "adiabatic electron affinity": 3.59}}], "thresholds": [{"bond dissociation energy at 0 K": "RhCl(CO)3 → Rh(CO)3 + Cl", "eV": {"ωB97M-V": 3.71, "PBE0-D3(BJ)": 3.61, "r²SCAN-D4": 3.65, "B2GP-PLYP-D3(BJ)": 3.59, "CCSD(T)": 3.71}, "agreement": "They agree on its sign, and span 0.12 eV (3% of ωB97M-V's).", "of_which_eV": {"zero-point": -0.09, "spin–orbit": -0.04}}, {"dissociative ionisation": "e⁻ + RhCl(CO)3 → Rh(CO)3⁺ + Cl + 2 e⁻", "eV": {"ωB97M-V": 10.98, "PBE0-D3(BJ)": 11.12, "r²SCAN-D4": 11.37, "B2GP-PLYP-D3(BJ)": 11.21, "CCSD(T)": 11.12}, "agreement": "They agree on its sign, and span 0.39 eV (4% of ωB97M-V's).", "of_which_eV": {"zero-point": -0.04, "spin–orbit": -0.04}, "dissociation_energy_of_RhCl(CO)3⁺_into_these_in_ωB97M-V_eV": 2.04}, {"dissociative ionisation": "e⁻ + RhCl(CO)3 → Rh(CO)3 + Cl⁺ + 2 e⁻", "eV": {"ωB97M-V": 16.69, "PBE0-D3(BJ)": 16.58, "r²SCAN-D4": 16.67, "B2GP-PLYP-D3(BJ)": 16.48, "CCSD(T)": 16.61}, "agreement": "They agree on its sign, and span 0.21 eV (1% of ωB97M-V's).", "of_which_eV": {"zero-point": -0.09, "spin–orbit": -0.01}, "dissociation_energy_of_RhCl(CO)3⁺_into_these_in_ωB97M-V_eV": 7.76}, {"dissociative attachment": "e⁻ + RhCl(CO)3 → Rh(CO)3⁻ + Cl", "eV": {"ωB97M-V": 1.55, "PBE0-D3(BJ)": 1.29, "r²SCAN-D4": 1.12, "B2GP-PLYP-D3(BJ)": 0.89, "CCSD(T)": 1.32}, "agreement": "They agree on its sign, and span 0.66 eV (43% of ωB97M-V's).", "of_which_eV": {"zero-point": -0.11, "spin–orbit": -0.04}, "dissociation_energy_of_RhCl(CO)3⁻_into_these_in_ωB97M-V_eV": 3.0}, {"dissociative attachment": "e⁻ + RhCl(CO)3 → Rh(CO)3 + Cl⁻", "eV": {"ωB97M-V": 0.12, "PBE0-D3(BJ)": 0.09, "r²SCAN-D4": 0.07, "B2GP-PLYP-D3(BJ)": 0.08, "CCSD(T)": 0.19}, "agreement": "They agree on its sign, and span 0.12 eV (100% of ωB97M-V's).", "of_which_eV": {"zero-point": -0.09, "spin–orbit": 0.0}, "dissociation_energy_of_RhCl(CO)3⁻_into_these_in_ωB97M-V_eV": 1.57}, {"ion pair": "e⁻ + RhCl(CO)3 → Rh(CO)3⁺ + Cl⁻ + e⁻", "eV": {"ωB97M-V": 7.39, "PBE0-D3(BJ)": 7.6, "r²SCAN-D4": 7.8, "B2GP-PLYP-D3(BJ)": 7.7, "CCSD(T)": 7.59}, "agreement": "They agree on its sign, and span 0.41 eV (6% of ωB97M-V's).", "of_which_eV": {"zero-point": -0.04, "spin–orbit": 0.0}}]}, {"parts": [{"species": "RhCl(CO)2", "name": "dicarbonylchlororhodium", "spins": {"RhCl(CO)2": "singlet", "RhCl(CO)2⁺": "doublet", "RhCl(CO)2⁻": "doublet"}, "in_ωB97M-V_eV": {"adiabatic ionisation energy": 9.17, "adiabatic electron affinity": 2.17}}, {"species": "CO", "name": "carbon monoxide", "spins": {"CO": "singlet", "CO⁺": "doublet"}, "in_ωB97M-V_eV": {"adiabatic ionisation energy": 14.21}, "notes": ["No form of CO⁻ was found that holds its electron and lies less than 1 eV above CO, in ωB97X-D3(BJ) and without zero-point energy."]}], "thresholds": [{"bond dissociation energy at 0 K": "RhCl(CO)3 → RhCl(CO)2 + CO", "eV": {"ωB97M-V": 1.29, "PBE0-D3(BJ)": 1.39, "r²SCAN-D4": 1.42, "B2GP-PLYP-D3(BJ)": 1.4, "CCSD(T)": 1.33}, "agreement": "They agree on its sign, and span 0.13 eV (10% of ωB97M-V's).", "of_which_eV": {"zero-point": -0.08, "spin–orbit": 0.0}}, {"dissociative ionisation": "e⁻ + RhCl(CO)3 → RhCl(CO)2⁺ + CO + 2 e⁻", "eV": {"ωB97M-V": 10.45, "PBE0-D3(BJ)": 10.7, "r²SCAN-D4": 10.85, "B2GP-PLYP-D3(BJ)": 10.97, "CCSD(T)": 10.75}, "agreement": "They agree on its sign, and span 0.52 eV (5% of ωB97M-V's).", "of_which_eV": {"zero-point": -0.1, "spin–orbit": -0.04}, "dissociation_energy_of_RhCl(CO)3⁺_into_these_in_ωB97M-V_eV": 1.52}, {"dissociative ionisation": "e⁻ + RhCl(CO)3 → RhCl(CO)2 + CO⁺ + 2 e⁻", "eV": {"ωB97M-V": 15.5, "PBE0-D3(BJ)": 15.37, "r²SCAN-D4": 15.25, "B2GP-PLYP-D3(BJ)": 15.43, "CCSD(T)": 15.33}, "agreement": "They agree on its sign, and span 0.25 eV (2% of ωB97M-V's).", "of_which_eV": {"zero-point": -0.08, "spin–orbit": 0.0}, "dissociation_energy_of_RhCl(CO)3⁺_into_these_in_ωB97M-V_eV": 6.57}, {"dissociative attachment": "e⁻ + RhCl(CO)3 → RhCl(CO)2⁻ + CO", "eV": {"ωB97M-V": -0.89, "PBE0-D3(BJ)": -0.86, "r²SCAN-D4": -0.95, "B2GP-PLYP-D3(BJ)": -1.05, "CCSD(T)": -0.97}, "agreement": "They agree on its sign, and span 0.19 eV (21% of ωB97M-V's).", "of_which_eV": {"zero-point": -0.14, "spin–orbit": 0.0}, "dissociation_energy_of_RhCl(CO)3⁻_into_these_in_ωB97M-V_eV": 0.56}, {"ion pair": "e⁻ + RhCl(CO)3 → RhCl(CO)2⁻ + CO⁺ + e⁻", "eV": {"ωB97M-V": 13.33, "PBE0-D3(BJ)": 13.12, "r²SCAN-D4": 12.89, "B2GP-PLYP-D3(BJ)": 12.97, "CCSD(T)": 13.03}, "agreement": "They agree on its sign, and span 0.44 eV (3% of ωB97M-V's).", "of_which_eV": {"zero-point": -0.13, "spin–orbit": 0.0}}]}], "notes": ["In ωB97M-V the lowest dissociative ionisation here is e⁻ + RhCl(CO)3 → RhCl(CO)2⁺ + CO + 2 e⁻, at 10.45 eV. It's the lowest in the other methods too.", "In ωB97M-V the lowest dissociative attachment here is e⁻ + RhCl(CO)3 → RhCl(CO)2⁻ + CO, at -0.89 eV. It's the lowest in the other methods too."]}, "structures": [{"species": "RhCl(CO)3", "spin": "singlet", "spins_relaxed": ["singlet", "triplet"], "starts_relaxed": {"by the learned potential": 22, "by DFT": 11}, "in_ωB97X-D3(BJ)": {"parts": [{"part": "Rh", "count": 1, "Hirshfeld_charge_e": 0.2}, {"part": "Cl", "count": 1, "distances_Å": {"Rh–Cl": 2.313}, "Hirshfeld_charge_e": -0.33}, {"part": "CO", "count": 2, "distances_Å": {"Rh–C": 1.95}, "Hirshfeld_charge_e": 0.08}, {"part": "CO", "count": 1, "distances_Å": {"Rh–C": 1.866}, "Hirshfeld_charge_e": -0.02}], "angles_degrees": {"C–Rh–C": [93, 173], "C–Rh–Cl": [87, 180]}, "zero_point_energy_eV": 0.714, "harmonic_wavenumbers_cm⁻¹": "50 84 87 91 106 336 340 355 404 419 459 465 498 573 587 2166 2213 2278", "atoms_Å": "Rh 0.000 0.000 0.000; Cl 0.592 2.233 -0.094; C -1.590 0.581 0.968; O -2.491 0.961 1.524; C 1.651 -0.361 -0.971; O 2.614 -0.522 -1.530; C -0.480 -1.802 0.072; O -0.773 -2.898 0.113"}}, {"species": "RhCl(CO)3⁺", "spin": "doublet", "⟨S²⟩_in_ωB97M-V": 0.75, "starts_relaxed": {"by the learned potential": 22, "by DFT": 7}, "in_ωB97X-D3(BJ)": {"parts": [{"part": "Rh", "count": 1, "Hirshfeld_charge_e": 0.55, "Hirshfeld_spin": 0.97}, {"part": "Cl", "count": 1, "distances_Å": {"Rh–Cl": 2.261}, "Hirshfeld_charge_e": -0.17, "Hirshfeld_spin": 0.0}, {"part": "CO", "count": 2, "distances_Å": {"Rh–C": 2.011}, "Hirshfeld_charge_e": 0.22, "Hirshfeld_spin": 0.01}, {"part": "CO", "count": 1, "distances_Å": {"Rh–C": 2.0}, "Hirshfeld_charge_e": 0.18, "Hirshfeld_spin": 0.01}], "angles_degrees": {"C–Rh–C": [95, 170], "C–Rh–Cl": [85, 180]}, "zero_point_energy_eV": 0.706, "harmonic_wavenumbers_cm⁻¹": "27 84 88 92 111 316 321 347 356 370 388 418 484 492 516 2306 2323 2354", "atoms_Å": "Rh 0.000 0.000 0.000; Cl 0.642 2.168 0.004; C -1.611 0.666 1.002; O -2.480 1.095 1.554; C 1.715 -0.319 -1.000; O 2.678 -0.434 -1.550; C -0.571 -1.916 -0.009; O -0.890 -2.988 -0.015"}}, {"species": "RhCl(CO)3⁻", "spin": "doublet", "⟨S²⟩_in_ωB97M-V": 0.76, "starts_relaxed": {"by the learned potential": 17, "by DFT": 7}, "in_ωB97X-D3(BJ)": {"parts": [{"part": "Rh", "count": 1, "Hirshfeld_charge_e": 0.09, "Hirshfeld_spin": 0.44}, {"part": "Cl", "count": 1, "distances_Å": {"Rh–Cl": 2.465}, "Hirshfeld_charge_e": -0.51, "Hirshfeld_spin": 0.08}, {"part": "CO", "count": 2, "distances_Å": {"Rh–C": 1.925}, "Hirshfeld_charge_e": -0.18, "Hirshfeld_spin": 0.13}, {"part": "CO", "count": 1, "distances_Å": {"Rh–C": 1.864}, "Hirshfeld_charge_e": -0.22, "Hirshfeld_spin": 0.21}], "angles_degrees": {"C–Rh–C": [95, 143], "C–Rh–Cl": [94, 151]}, "zero_point_energy_eV": 0.649, "harmonic_wavenumbers_cm⁻¹": "33 63 68 70 83 254 272 355 357 393 418 469 473 503 540 1992 2028 2098", "atoms_Å": "Rh 0.000 0.000 0.000; Cl 0.121 2.321 -0.820; C -1.178 0.435 1.459; O -1.919 0.623 2.315; C 1.834 -0.384 -0.441; O 2.904 -0.684 -0.727; C -0.592 -1.759 -0.176; O -0.864 -2.880 -0.119"}}], "run_times": ["search over shapes, conformers and spins, with the learned potential OrbMol-v2 (8 atoms): 20 s on 4 vCPUs (AMD EPYC).", "ωB97X-D3(BJ) relaxations of a neutral species, with its vibrations, and its single points in four functionals and with spin–orbit coupling, and its ions at that structure, its Hartree–Fock orbitals and its dipole in small fields, in PySCF, 3 runs (6 to 8 atoms): 496 to 1,418 s each on 8 vCPUs (AMD EPYC, Intel Xeon).", "CCSD(T) in a quadruple-zeta basis, in PySCF, 12 runs (7 to 8 atoms): 339 to 8,633 s each on 32 vCPUs (AMD EPYC, Intel Xeon).", "search over the ions' shapes, conformers and spins, with the learned potential OrbMol-v2, 3 runs (6 to 8 atoms): 23 to 43 s each on 4 vCPUs (AMD EPYC).", "ωB97X-D3(BJ) relaxations of a cation, with its vibrations, and its single points in four functionals and with spin–orbit coupling, in PySCF, 3 runs (6 to 8 atoms): 638 to 1,332 s each on 8 vCPUs (Intel Xeon).", "ωB97X-D3(BJ) relaxations of an anion, with its vibrations, and its single points in four functionals and with spin–orbit coupling, in PySCF, 3 runs (6 to 8 atoms): 781 to 1,899 s each on 8 vCPUs (AMD EPYC, Intel Xeon).", "ωB97X-D3(BJ) relaxations of a neutral species, with its vibrations, and its single points in four functionals and with spin–orbit coupling, and its ions at that structure, its Hartree–Fock orbitals and its dipole in small fields, in PySCF, 2 runs (1 to 2 atoms): 20 to 21 s each on 4 vCPUs (AMD EPYC).", "CCSD(T) in a quadruple-zeta basis, in PySCF, 5 runs (1 to 2 atoms): 6 to 11 s each on 4 vCPUs (AMD EPYC).", "ωB97X-D3(BJ) relaxations of a cation, with its vibrations, and its single points in four functionals and with spin–orbit coupling, in PySCF, 2 runs (1 to 2 atoms): 14 to 26 s each on 4 vCPUs (AMD EPYC).", "ωB97X-D3(BJ) relaxations of an anion, with its vibrations, and its single points in four functionals and with spin–orbit coupling, in PySCF (1 atoms): 13 s on 4 vCPUs (AMD EPYC).", "CCSD(T) in a quadruple-zeta basis, in PySCF, 6 runs (6 atoms): 419 to 3,081 s each on 16 vCPUs (AMD EPYC).", "ωB97X-D3(BJ) relaxations of an anion, in PySCF (2 atoms): 14 s on 4 vCPUs (AMD EPYC).", "a repeat of a neutral's Hartree–Fock orbitals, in PySCF (8 atoms): 20 s on 16 vCPUs (AMD EPYC)."]}